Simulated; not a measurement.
{"formula": "Sc7Si2Te2", "space_group": "Imm2", "property": "plasma frequency and Fermi velocity", "method": {"name": "r²SCAN", "program": "The DFT code and BoltzTraP2 26.3.1", "known_error": "In our tests on 28 metals, its plasma frequencies missed the measured ones by 13% in the median and were mostly too high, most of all in the magnets Fe and FeSn, at 1.7 and 2.6 times the measured."}, "notes": ["BoltzTraP2 interpolated the bands from 968 irreducible k-points. The sums over the Fermi surface are at 300 K, without spin–orbit coupling, averaged over magnetic domains. The plasma frequency is Drude's, unscreened. All electrons are taken to have one mean free path λ, which isn't calculated. Correlations that make electrons heavier are left out.", "These are the figures of the magnetic order that is given, and can change much with that order.", "The remaining notes are on the crystal's structure and ground state.", "r²SCAN can give a metal moments that are too large, or that the real one lacks, and can choose the wrong order."], "caution": "The crystal's structure or ground state is in some doubt; see the notes after the results.", "values": {"plasma_frequency_eV": 1.25, "rms_fermi_velocity_1e5_m_per_s": 1.55, "resistivity_times_mean_free_path_1e-16_ohm_m2": 54.9, "lowest_plasma_frequency_eV": 1.0, "highest_plasma_frequency_eV": 1.46, "resistivity_times_mean_free_path_along_best_axis_1e-16_ohm_m2": 45.4, "resistivity_times_mean_free_path_along_worst_axis_1e-16_ohm_m2": 77.3}, "structure": {"cell": {"a": 4.006, "b": 13.854, "c": 8.791}, "sites": [["Sc", "2a", 0, 0, 0], ["Sc", "4d", 0, 0.1312, 0.4034], ["Sc", "4d", 0, 0.3162, 0.6147], ["Sc", "4d", 0, 0.3475, 0.2439], ["Si", "4d", 0, 0.2341, 0.9238], ["Te", "2a", 0, 0, 0.661], ["Te", "2b", 0, 0.5, 0.7607]], "relaxed_in": "r²SCAN", "starting_structure": "a calculated one from the Alexandria database"}, "ground_state": {"method": "r²SCAN", "program": "dft", "energy_above_hull_meV_per_atom": 35, "magnetic_order": "antiferromagnetic", "kind_of_order_is_decided_in_this_method": false}, "notes_on_the_results": {"notes": ["The plasma frequency is 1.46 eV along a, 1.26 along b and 1.00 along c, with a root mean square of 1.25.", "The resistivity times λ is 45.4 × 10⁻¹⁶ Ω m² along a, 50.9 along b and 77.3 along c, with a harmonic mean of 54.9.", "The remaining notes are on the crystal's structure and ground state.", "The magnetic order is undecided, since the lowest states are too close to rank with confidence."]}, "run_times": {"this_property": ["r²SCAN single point with band energies, 8 runs (22 atoms, 216 k-points, spin-polarised): from 3.7 min (bands at 129 k-points) to 12 min (bands at 320 k-points) on 16 vCPUs, summing to 46 min.", "BoltzTraP2, band interpolation and Boltzmann transport, 4 runs (22 atoms, 26 bands): from 5 s (129 irreducible k-points) to 8 s (968 irreducible k-points) on 4 vCPUs (AMD EPYC), summing to 24 s.", "Together these used 12 vCPU-hours."]}}